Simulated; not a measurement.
{"formula": "CsNaTe", "space_group": "P4/nmm", "property": "point defect", "of": {"defect": "Mg on Na's site"}, "method": {"name": "r²SCAN+rVV10 supercell at one k-point, searched from several starting structures in PBEsol, corrected for its size, and set against HSE06's band edges", "program": "VASP 6.6.1, with our DFT code for the band edges and the permittivity, and pydefect 0.10.1 for the correction"}, "notes": ["Charges from +1 to −1 were calculated, in a supercell of 48 atoms whose images lie 13.6 Å apart. There, at one mean-value k-point, away from Γ, VASP relaxed eleven defect structures with PBEsol, and then, with r²SCAN+rVV10, the best at each charge that the defect held. A relaxation stops, often at its first step in the second functional, once it is predicted to gain under 4 meV more in the first or 8 meV in the second, and that gain is counted. One that runs out of steps may have up to 50 meV left. The size correction (after Kumagai and Oba) uses a static permittivity of 7.3 to 7.6 by axis.", "The remaining notes are on the crystal's structure and ground state.", "The gap in r²SCAN+rVV10 is typically 20 to 30% too narrow, by our tests.", "With spin–orbit coupling a gap in r²SCAN+rVV10 is usually too narrow, so it needn't be nearer the real one than the gap without."], "caution": "Some of these results are doubtful; see the notes after them.", "structure": {"origin_choice": 2, "cell": {"a": 5.278, "c": 8.508}, "sites": [["Cs", "2c", 0.25, 0.25, 0.3449], ["Na", "2a", 0.75, 0.25, 0], ["Te", "2c", 0.25, 0.25, 0.7998]], "relaxed_in": "r²SCAN+rVV10", "starting_structure": "a calculated one from the Materials Project"}, "values": {"host_band_gap_eV": 2.9, "stable_charges": [1, 0], "further_charges_may_be_stable": true, "transition_levels": [{"charges": "+1/0", "above_valence_band_eV": null, "below_conduction_band_eV": null}], "formation_energy_with_fermi_level_at_valence_band_top_eV": {"+1": -1.72, "0": null, "-1": 4.58}, "formation_energy_with_fermi_level_in_mid_gap_eV": -0.27, "growth_for_these_energies": {"favours_the_defect": "most", "chemical_potentials_from_elements_at_0_K_eV": {"Mg": 0.0, "Na": -0.5}, "in_equilibrium_with": ["elemental Mg", "solid Cs₂MgTe₂ from Alexandria"]}, "unpaired_electrons": {"+1": 0, "0": 1}}, "ground_state": {"method": "r²SCAN+rVV10", "program": "our DFT code", "energy_above_hull_meV_per_atom": 0, "magnetic_order": "none"}, "notes_on_the_results": {"notes": ["Aligned by the mean electrostatic potential, HSE06's valence-band top lies 0.28 eV below r²SCAN+rVV10's, and its conduction-band bottom 0.02 eV above r²SCAN+rVV10's, whose gap is 2.59 eV with the supercell's settings. These values leave out spin–orbit coupling, which narrows the ground state's gap by 0.25 eV. Unless it is said below, a deep level stays put while those edges move, so its depth changes by that edge's shift.", "It isn't known whether the defect can turn negative.", "At a charge of +1, it has 4 Te at 2.89 Å and 4 Na at 3.78 Å, where Na had 4 Te at 3.14 Å and 4 Na at 3.73 Å. At a charge of 0 the defect has the localised electron. 29% of its orbital is on one Mg, with 52% in all on four Te nearby. The Mg's 4 bonds to Te, of 2.89 Å, lengthen by between 0.25 and 0.30 Å.", "At a charge of −1 it or the atoms near it can rearrange, but the best such structure that was found misses being stable by 0.63 eV where it comes nearest: it has 4 Te at 3.40 to 3.43 Å, 4 Na at 3.61 Å and 4 Cs at 3.89 Å, where Na had 4 Te at 3.14 Å, 4 Na at 3.73 Å and 4 Cs at 3.95 Å.", "These further numbers aren't settled. The distortion that traps the electron costs 0.88 eV, so that its light would peak at 1.89 eV.", "At a charge of 0 the electron is loosely trapped. In our tests such ones came out up to 1.1 eV deeper than in HSE06, so that charge's energy and levels aren't settled.", "These numbers aren't settled, and are only for information. With the Fermi level at the valence-band top, the formation energy came out at 1.05 eV at a charge of 0. A localised carrier's energy is from an orbital of the distorted cell without it, and moves with its band edge from r²SCAN to HSE06. Counted from the valence-band top, the runs put the level (+1/0) at 2.76 eV.", "With the Fermi level less than 1.72 eV above the valence-band top its energy is below zero, so it would form until it had pushed the Fermi level back.", "Only the nearest neighbours are listed, so longer bonds may be left out. HSE06 often makes so wide a gap too narrow, by a few tenths of an eV or, in the widest, by over 2 eV, so levels may lie further from one edge or both than is given, and one just inside the true gap may be missed. The edges' error also passes into the formation energies of charged states, and of those with a shallow or localised carrier.", "The remaining notes are on the crystal's structure and ground state.", "Learned potentials relaxed some other structures of this formula and put them higher, and DFT didn't calculate them, so one may still be lower."], "on_the_method": {"known_error": "Twenty donors' levels were 0.15 eV from measured ones on average, but the seven deeper than 0.1 eV were 0.4 off and the worst 1.4; formation energies were 0.5 eV off for Schottky and Frenkel pairs, nearly all in halides, and a like calculation of neutral oxygen vacancies was 0.8 eV off."}}, "run_times": {"this_property": ["Our DFT code, r²SCAN single point, 2 runs (6 atoms): 7 s (36 k-points) and 8 s (150 k-points) on 4 vCPUs (AMD EPYC).", "Our DFT code, r²SCAN single point with band energies, 2 runs (6 atoms, 36 k-points): 8 s (bands at 12 k-points) and 12 s (bands at 46 k-points) on 4 vCPUs (AMD EPYC).", "Our DFT code, HSE06 single point with band energies (6 atoms, 75 k-points, bands at 2 k-points): 43 s on 16 vCPUs (Intel Xeon).", "Our DFT code, r²SCAN single point with band energies (6 atoms, 72 k-points, bands at 4 k-points): 13 s on 4 vCPUs (Intel Xeon).", "Our DFT code, r²SCAN DFPT Γ-point phonons, permittivity and Born charges with their ground state (6 atoms, 64 k-points, further k-points of its own for the field's response): 15 s on 16 vCPUs (AMD EPYC).", "pydefect, finite-size charge corrections, 14 runs: 2 to 4 s each on 4 vCPUs (Intel Xeon), summing to 34 s.", "Its runs, timed or not, include those on the perfect crystal, and any on an element, but not those behind its hull of competing phases."]}}